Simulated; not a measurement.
{"formula": "GaAs", "space_group": "F-43m", "property": "point defect", "of": {"defect": "interstitial Co"}, "method": {"name": "HSE06 supercell at one k-point, with the atoms relaxed from where r²SCAN left them after a search in PBEsol, and corrected for its size, with r²SCAN's changes of energy in a larger supercell of 128 atoms", "program": "VASP 6.6.1, with our DFT code for the band gap and the permittivities, and pydefect 0.10.1 for the correction", "known_error": "Twelve levels of V to Ni in five semiconductors, none an oxide or halide, lay 0.2 eV too near the valence band on average and up to 0.75; those tests had no larger supercell and no relaxation in the hybrid. This method failed a later check on impurities of many sorts, though it would have passed without the cases in Ge. It missed 11 of 52 measured levels, and we allowed at most a fifth. With each missed one put at a band edge, it was off by 17% of the gap on average, and a guess of mid-gap by 24%. That leaves out 54 more, which it hadn't settled or hadn't been run for. Of the 33 in hosts other than Ge it missed 2, and was off by 9%, against that guess's 24%."}, "notes": ["Only its likeliest places were calculated, so a lower one may have been missed."], "caution": "Some of these results are doubtful; see the notes after them.", "structure": {"cell": {"a": 5.666}, "sites": [["Ga", "4a", 0, 0, 0], ["As", "4c", 0.25, 0.25, 0.25]], "relaxed_in": "r²SCAN", "starting_structure": "a measured one from the Crystallography Open Database"}, "values": {"stable_charges": null, "transition_levels": null}, "ground_state": {"method": "r²SCAN", "program": "our DFT code", "energy_above_hull_meV_per_atom": 0, "magnetic_order": "none"}, "notes_on_the_results": {"notes": ["Charges from +3 to −1 were calculated, in a supercell of 54 atoms whose images lie 12.0 Å apart. There, at one mean-value k-point, away from Γ, VASP relaxed 30 defect structures with PBEsol, and then, with r²SCAN, the best at each charge that the defect held. A relaxation stops, often at its first step in the second functional, once it is predicted to gain under 4 meV more in the first or 8 meV in the second, and that gain is counted. One that runs out of steps may have up to 50 meV left. The size correction (after Kumagai and Oba) uses a static permittivity of 13.6.", "VASP then relaxed the perfect cell and six of the defect's structures in HSE06, on the same lattice. The perfect cell's atoms hardly moved. The valence-band top is the perfect cell's highest level, moved by r²SCAN's step from its k-point to the true top, and the gap of 1.4 eV is HSE06's by our DFT code.", "With r²SCAN, VASP also relaxed the states that are stable or nearly so in a larger supercell, of 128 atoms whose images lie 16.0 Å apart, and corrected them likewise. That changed their energies by −0.01 eV at +1 and +0.01 eV at 0. HSE06 wasn't run in that cell, and its energies at those charges are given the same changes.", "Its levels in HSE06 aren't settled, since not every run finished soundly.", "Counting from the valence-band top, the study from r²SCAN's energies, in the same gap, has (+1/0) not settled.", "These further numbers aren't settled. By HSE06's own states, at +3, +2 and +1, the charge is +1 throughout the gap.", "The functionals r²SCAN and DD-RSH-CAM agree that this defect can turn positive (a donor level), but not on its charges: in r²SCAN it is stable at a charge of +1 and 0; in DD-RSH-CAM at +2, +1 and 0. A level counts here however deep it is, and needn't dope the crystal. Further charges may be stable in each. The defect has no settled list of charges in HSE06. No level has a value in two of them. These results aren't independent: each hybrid starts from r²SCAN's structures and spins and tries no other charge, and r²SCAN takes HSE06's band edges.", "Across a series of dopants between the atoms in this crystal, r²SCAN, HSE06 and DD-RSH-CAM mostly agree on the trend of the levels that all three give as values. Among 16 dopants, 66 pairs of those levels have the same charges and lie at least 5% of the gap apart in some functional, and all three put 65 of these pairs in the same order. That leaves out any level that one of them doesn't settle, on which they may agree less. On whether a dopant can turn positive, negative, both or neither anywhere in the gap, they agree for 18 of the 18 whose stable charges all three give.", "The remaining notes are on the crystal's structure and ground state.", "At its size, the gap in r²SCAN is typically 20 to 40% too narrow, by our tests, and can be under half the real one."]}, "run_times": {"this_property": ["Our DFT code, r²SCAN single point (2 atoms, 6×6×6 k-mesh): 3 s on 4 vCPUs (AMD EPYC).", "Our DFT code, HSE06 single point with band energies (2 atoms, 7×7×7 k-mesh, bands at 1 k-point): 8 s on 16 vCPUs (AMD EPYC).", "Our DFT code, r²SCAN single point with band energies (2 atoms, 7×7×7 k-mesh, bands at 4 k-points): 4 s on 4 vCPUs (AMD EPYC).", "Our DFT code, r²SCAN DFPT Γ-point phonons, permittivity and Born charges with their ground state (2 atoms, 8×8×8 k-mesh, further k-points of its own for the field's response): 16 s on 4 vCPUs (Intel Xeon).", "pydefect, finite-size charge corrections, 38 runs: 1 to 3 s each on 4 vCPUs (AMD EPYC), summing to 90 s.", "Its runs, timed or not, include those on the perfect crystal, and the semilocal search for the defect's structures."]}}